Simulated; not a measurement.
{"formula": "C4H10Sb", "space_group": "P-1", "property": "relaxed structure and formation energy", "method": {"name": "r²SCAN+rVV10", "program": "dft", "known_error": "On molecular and organic crystals with hydrogen in our tests, none with a Hubbard U, it put 14 formation energies 0.1 eV per atom below their measured enthalpies, and made volumes 5% too small, on average. Its competing phases and elements may have used any of our builds. Put on one zero, their energies agreed within 0.13 meV per atom in nine of ten, but about one magnetic run in fifty ended in another state."}, "notes": ["The values with spin–orbit coupling rest on a further run, with no atom moved. All the others leave it out.", "The hull is built from a list of measured and predicted phases of these elements, in the same method. Most of those were relaxed by a learned potential and then loosely by DFT, which in a few left the potential's cell as it was.", "The formation energy leaves out zero-point energy, which matters with so much hydrogen.", "The cohesive energy is relative to free atoms, and not to free molecules.", "An organic compound can lie far above the hull and still keep, since its bonds change only over high barriers.", "The groups are judged by their atoms' distances, and leave out bonds to metals.", "A label such as C1 counts that element's sites, in the structure's order.", "Our list of phases has no other structure of this formula, so none was compared."], "caution": "Some of these results are doubtful; see the notes after them.", "values": {"formation_energy_eV_per_atom": -0.105, "energy_above_hull_meV_per_atom": 109, "cohesive_energy_eV_per_atom": 3.9, "band_gap_eV": 1.5, "gap_is_direct": true, "least_direct_gap_eV": 1.5, "density_g_per_cm3": 2.05, "volume_Å3_per_atom": 9.72, "magnetic_order": "none", "formation_energy_with_spin_orbit_eV_per_atom": -0.105, "band_gap_with_spin_orbit_eV": 1.48, "least_direct_gap_with_spin_orbit_eV": 1.48, "covalent_groups_of_non_metals_per_formula_unit": {"C2H5": 2}, "dimensions_of_bonding": 0, "is_polar": false, "nearest_neighbours_Å": {"C–H": 1.09, "C–Sb": 2.18}, "neighbours": {"C1, C2, C3 and C6": "3 H at 1.09 to 1.10 Å and 1 C at 1.52 Å", "C4, C5, C7 and C8": "2 H at 1.09 Å (107 to 108° apart), 1 C at 1.52 Å and 1 Sb at 2.18 to 2.19 Å (C–C–Sb 112 to 117°)", "Sb1 and Sb2": "2 C at 2.18 to 2.19 Å (96° apart) and 1 Sb at 2.87 Å [2 more C at 3.09 to 3.18 Å]", "H1, H2, H3, H4, H5, H6, H7, H8, H9, H10, H11, H12, H13, H14, H15, H16, H17, H18, H19 and H20": "1 C at 1.09 to 1.10 Å"}, "lowest_mixture_of_other_formulas": [{"formula": "CH4", "space_group": "I-43m", "share_of_atoms": 0.833, "formation_energy_eV_per_atom": -0.258, "structure_is_from": "the Materials Project"}, {"formula": "C", "share_of_atoms": 0.1}, {"formula": "Sb", "share_of_atoms": 0.067}], "energy_above_that_mixture_meV_per_atom": 109}, "structure": {"cell": {"a": 6.341, "b": 8.704, "c": 11.503, "alpha": 109.9, "beta": 92.09, "gamma": 100.67}, "sites": [["C", "2i", 0.1079, 0.2224, 0.0238], ["C", "2i", 0.1771, 0.6631, 0.4776], ["C", "2i", 0.2168, 0.1522, 0.3416], ["C", "2i", 0.2427, 0.1535, 0.9192], ["C", "2i", 0.2696, 0.8164, 0.4464], ["C", "2i", 0.292, 0.6129, 0.7924], ["C", "2i", 0.3132, 0.5053, 0.8703], ["C", "2i", 0.3384, 0.0275, 0.261], ["Sb", "2i", 0.221, 0.2388, 0.7612], ["Sb", "2i", 0.2341, 0.7668, 0.2471], ["H", "2i", 0.065, 0.8202, 0.0067], ["H", "2i", 0.0036, 0.6202, 0.4492], ["H", "2i", 0.0475, 0.126, 0.3048], ["H", "2i", 0.1421, 0.359, 0.0601], ["H", "2i", 0.1238, 0.598, 0.7575], ["H", "2i", 0.1396, 0.1824, 0.1021], ["H", "2i", 0.1928, 0.9204, 0.4927], ["H", "2i", 0.2009, 0.017, 0.8806], ["H", "2i", 0.2195, 0.1523, 0.4367], ["H", "2i", 0.2164, 0.5335, 0.9486], ["H", "2i", 0.2007, 0.6888, 0.5777], ["H", "2i", 0.2537, 0.5586, 0.4317], ["H", "2i", 0.2882, 0.2796, 0.3473], ["H", "2i", 0.3311, 0.0263, 0.1656], ["H", "2i", 0.3526, 0.7459, 0.8461], ["H", "2i", 0.3835, 0.5808, 0.7118], ["H", "2i", 0.4148, 0.1892, 0.9525], ["H", "2i", 0.4428, 0.8578, 0.4748], ["H", "2i", 0.4808, 0.5246, 0.9074], ["H", "2i", 0.5093, 0.0601, 0.2964]], "relaxed_in": "r²SCAN+rVV10", "before_relaxation": {"source": "a measured one from the Crystallography Open Database", "space_group": "P-1", "cell": {"a": 6.525, "b": 8.789, "c": 11.805, "alpha": 110.09, "beta": 92.27, "gamma": 99.91}, "sites": [["C", "2i", 0.1147, 0.2277, 0.0195], ["C", "2i", 0.2045, 0.6546, 0.4658], ["C", "2i", 0.212, 0.1513, 0.3484], ["C", "2i", 0.2392, 0.1541, 0.9143], ["C", "2i", 0.2693, 0.8087, 0.4359], ["C", "2i", 0.2981, 0.6075, 0.7904], ["C", "2i", 0.3082, 0.497, 0.8654], ["C", "2i", 0.3239, 0.0246, 0.2633], ["Sb", "2i", 0.2134, 0.2357, 0.7603], ["Sb", "2i", 0.2226, 0.7675, 0.2449], ["H", "2i", 0.0349, 0.818, 0.0051], ["H", "2i", 0.0534, 0.6143, 0.4443], ["H", "2i", 0.0664, 0.1319, 0.3145], ["H", "2i", 0.14, 0.3481, 0.0421], ["H", "2i", 0.1515, 0.6033, 0.7656], ["H", "2i", 0.159, 0.2002, 0.0892], ["H", "2i", 0.1892, 0.8926, 0.4803], ["H", "2i", 0.1938, 0.0323, 0.8842], ["H", "2i", 0.2154, 0.1399, 0.4282], ["H", "2i", 0.2168, 0.5269, 0.9313], ["H", "2i", 0.2383, 0.6803, 0.5529], ["H", "2i", 0.2789, 0.5693, 0.4197], ["H", "2i", 0.2828, 0.2631, 0.357], ["H", "2i", 0.3076, 0.0318, 0.1816], ["H", "2i", 0.3648, 0.7215, 0.8394], ["H", "2i", 0.3714, 0.5684, 0.7182], ["H", "2i", 0.3886, 0.1801, 0.9461], ["H", "2i", 0.4193, 0.8542, 0.4649], ["H", "2i", 0.4533, 0.5188, 0.9036], ["H", "2i", 0.4751, 0.0578, 0.292]]}}, "measured": ["Measured at 169 K: a = 6.525 Å, b = 8.789 Å, c = 11.805 Å, α = 110.09°, β = 92.27° and γ = 99.91° (Kuczkowski et al., Organometallics, 2011; COD 4065116). The relaxed volume is 6.3% smaller. In the measured cell, the relaxed fractional coordinates put every atom but H within 0.24 Å of its measured place, and every H within 0.39 Å. A measured place of H is often rough, above all where it was found with X-rays, which hardly see H and put it too near the atom that it is bonded to."], "notes_on_the_results": {"notes": ["DFT reaches this structure both by itself and after a learned potential has taken the relaxation's first steps. No distortion of lower symmetry was looked for, except any that an order of spins or orbitals brings, so the crystal may be unstable against one.", "Its volume ends 6% smaller than in the measured structure from which it began. The calculation leaves out thermal and zero-point expansion.", "The strongest bonds, judged by their lengths, form separate C₈Sb₂H₂₀ groups, and the shortest contact between those is H–H at 2.25 Å. Between atoms other than H it is Sb–Sb at 3.47 Å.", "The formation energy is relative to graphite, rhombohedral Sb and H₂ molecules.", "No moments survive from a start with parallel spins.", "The band gap is direct, at the zone-boundary point k = (0.5, 0, 0). The conduction bands are as low at the zone-boundary point k = (0.5, −0.5, 0.5), to within 0.01 eV. Here k is in the reciprocal axes of the conventional cell.", "In our tests on crystals of molecules, so narrow a gap in r²SCAN+rVV10 was typically 25 to 40% narrower than HSE06's, which may itself be too narrow."]}, "run_times": {"relaxation_and_ground_state": ["The learned potential PET-MAD, first guess at the structure, which DFT may not use (60 atoms): 55 s on 4 vCPUs (AMD EPYC).", "r²SCAN+rVV10 single point, 3 runs (60 atoms): from 8 s (12 k-points) to 12 s (18 k-points, spin-polarised) on 16 vCPUs (AMD EPYC), summing to 31 s.", "r²SCAN+rVV10 relaxation, 6 runs (60 atoms): from 15 s (12 k-points, 10 steps) to 27 s (72 k-points, 2 steps) on 16 vCPUs (AMD EPYC), summing to 2.1 min.", "r²SCAN+rVV10 single point with band energies, 2 runs (60 atoms, 24 k-points): 12 s (bands at 17 k-points) and 33 s (bands at 110 k-points) on 16 vCPUs (AMD EPYC).", "r²SCAN+rVV10+SOC single point with band energies (60 atoms, 12 k-points, bands at 13 k-points): 19 s on 16 vCPUs (AMD EPYC).", "Together these used 63 vCPU-minutes."]}}